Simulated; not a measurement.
{"formula": "MgZrCoNi", "space_group": "F-43m", "property": "plasma frequency and Fermi velocity", "method": {"name": "r²SCAN", "program": "The DFT code and BoltzTraP2 26.3.1", "known_error": "In our tests on 28 metals, its plasma frequencies missed the measured ones by 13% in the median and were mostly too high, most of all in the magnets Fe and FeSn, at 1.7 and 2.6 times the measured."}, "notes": ["BoltzTraP2 interpolated the bands from 396 irreducible k-points. The sums over the Fermi surface are at 300 K, without spin–orbit coupling. The plasma frequency is Drude's, unscreened. All electrons are taken to have one mean free path λ, which isn't calculated. Correlations that make electrons heavier are left out.", "These are the figures of the magnetic order that is given, and can change much with that order.", "The remaining notes are on the crystal's structure and ground state.", "r²SCAN puts the magnetic metals Cr, Fe and Co too low in energy beside many of their compounds, so one that has been made can seem unstable, most of all where that element is among its competing phases.", "r²SCAN can give a metal moments that are too large, or that the real one lacks, and can choose the wrong order."], "values": {"plasma_frequency_eV": 3.91, "rms_fermi_velocity_1e5_m_per_s": 4.66, "resistivity_times_mean_free_path_1e-16_ohm_m2": 15.5}, "structure": {"cell": {"a": 6.227}, "sites": [["Mg", "4a", 0, 0, 0], ["Zr", "4b", 0.5, 0.5, 0.5], ["Co", "4c", 0.25, 0.25, 0.25], ["Ni", "4d", 0.75, 0.75, 0.75]], "relaxed_in": "r²SCAN", "starting_structure": "a calculated one from the Alexandria database"}, "ground_state": {"method": "r²SCAN", "program": "dft", "energy_above_hull_meV_per_atom": 36, "magnetic_order": "antiferromagnetic"}, "notes_on_the_results": {"notes": ["On their own k-mesh, these sums have 0.41 states per eV and atom at the Fermi level."]}, "run_times": {"this_property": ["r²SCAN single point with band energies, 5 runs (8 atoms, 720 k-points, spin-polarised): from 17 s (bands at 75 k-points) to 52 s (bands at 320 k-points) on 16 vCPUs (AMD EPYC), summing to 2.7 min.", "BoltzTraP2, band interpolation and Boltzmann transport, 3 runs (8 atoms, 14 bands): from 7 s (75 irreducible k-points) to 10 s (396 irreducible k-points) on 4 vCPUs (AMD EPYC), summing to 26 s.", "Together these used 45 vCPU-minutes."]}}